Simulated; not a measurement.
{"formula": "Ti4Fe5Al", "space_group": "P4/mmm", "property": "electric field gradients and quadrupole couplings", "method": {"name": "r²SCAN", "program": "dft", "known_error": "In our tests on 74 crystals, 83 quadrupole couplings of various elements lay typically 10% from the measured ones, and within 25% four times in five, though small ones can be far off."}, "notes": ["The gradients are for atoms at rest. Vzz is the tensor's principal value of largest size. A coupling is the size of eQVzz/h, for the isotope's tabulated quadrupole moment Q (Stone, IAEA, INDC(NDS)-0833, 2021). A site's number counts its element's sites in the structure's order.", "The remaining notes are on the crystal's structure and ground state.", "r²SCAN puts the magnetic metals Cr, Fe and Co too low in energy beside many of their compounds, so one that has been made can seem unstable, most of all where that element is among its competing phases."], "values": {"sites": {"Ti1": {"Vzz_1e21_V_per_m2": 0.2, "asymmetry": 0.0, "isotope": "49Ti", "quadrupole_coupling_size_MHz": 1.2, "highest_NQR_line_MHz": 0.257}, "Ti2": {"Vzz_1e21_V_per_m2": 0.19, "asymmetry": 0.0, "isotope": "49Ti", "quadrupole_coupling_size_MHz": 1.14, "highest_NQR_line_MHz": 0.244}, "Fe1": {"Vzz_1e21_V_per_m2": -0.31, "asymmetry": 0.0}, "Fe2": {"Vzz_1e21_V_per_m2": 0.08, "asymmetry": 0.0}, "Fe3": {"Vzz_1e21_V_per_m2": -2.9, "asymmetry": 0.0}, "Al": {"Vzz_1e21_V_per_m2": -1.24, "asymmetry": 0.0, "Vzz_axis": "along c (towards a neighbouring Ti)", "isotope": "27Al", "quadrupole_coupling_size_MHz": 4.41, "highest_NQR_line_MHz": 1.32}}}, "structure": {"cell": {"a": 2.924, "c": 14.538}, "sites": [["Ti", "2g", 0, 0, 0.102], ["Ti", "2g", 0, 0, 0.306], ["Fe", "1c", 0.5, 0.5, 0], ["Fe", "2h", 0.5, 0.5, 0.2003], ["Fe", "2h", 0.5, 0.5, 0.4005], ["Al", "1b", 0, 0, 0.5]], "relaxed_in": "r²SCAN", "starting_structure": "a calculated one from the Alexandria database"}, "ground_state": {"method": "r²SCAN", "program": "dft", "energy_above_hull_meV_per_atom": 50, "magnetic_order": "none"}, "notes_on_the_results": {"notes": ["By Löwdin's projections, Al's p orbital along the axis of Vzz holds 0.94 electrons, and the two across it 0.80 each on average. These counts move charge from anions to cations, so they compare only between sites with like neighbours, and to about 0.03 electron. In our tests an imbalance of under 0.2 electron followed the gradient poorly.", "At Ti1, Ti2, Fe1, Fe2 and Fe3, a coarser mesh of k-points may change the gradient by up to a quarter, or by 0.04 × 10²¹ V/m² where it is small."]}, "run_times": {"this_property": ["r²SCAN single point with electric field gradients (10 atoms, 3,136 k-points): 25 s on 16 vCPUs (AMD EPYC).", "r²SCAN single point with electric field gradients (10 atoms, 1,452 k-points): 41 s on 4 vCPUs (AMD EPYC).", "r²SCAN single point (10 atoms, 864 k-points): 38 s on 4 vCPUs (AMD EPYC).", "Together these used 12 vCPU-minutes."]}}